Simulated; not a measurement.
{"formula": "NaLaUS4", "space_group": "Imma", "property": "electric field gradients and quadrupole couplings", "method": {"name": "r²SCAN+rVV10", "program": "dft", "known_error": "In our tests on 74 crystals, none a known magnet or with a U, 83 quadrupole couplings lay typically 10% from the measured ones, but small ones can be far off, and in four salts with nearly degenerate d orbitals Fe's Mössbauer splittings were mostly 1.6 to 3 times too large."}, "notes": ["The gradients are for atoms at rest. Vzz is the tensor's principal value of largest size. A coupling is the size of eQVzz/h, for the isotope's tabulated quadrupole moment Q (Stone, IAEA, INDC(NDS)-0833, 2021). A site's number counts its element's sites in the structure's order.", "Spin–orbit coupling is left out, which can move the gradients at and beside U. In our tests it moved some heavy elements' by next to nothing, and Bi's in Bi₂Se₃ by over half.", "The gradients are those of the magnetic state, whose order, uneven filling of the orbitals or slight distortion can give a site a gradient or an asymmetry that the structure's symmetry forbids. Where it makes a site's atoms differ, the largest is given. An NQR line leaves out the hyperfine field of that order, which would split it.", "The remaining notes are on the crystal's structure and ground state.", "A partly filled 5f shell has several states in r²SCAN, and a calculation can end in one that is up to 0.1 eV per atom above the lowest, with another gap and another ranking of the magnetic orders.", "The ground state's moments on uranium are the spins alone, without the orbital moments that spin–orbit coupling brings. The real moments on uranium, and their order, may be quite different, or they may vanish.", "r²SCAN puts the filled 5f levels of uranium too high and the empty ones too low, so the real gap may be much wider than r²SCAN's.", "r²SCAN+rVV10 can choose the wrong magnetic order, or give one to a crystal that really has none."], "caution": "Some of these results are doubtful; see the notes after them.", "structure": {"cell": {"a": 8.196, "b": 8.403, "c": 11.815}, "sites": [["Na", "4e", 0, 0.25, 0.6229], ["La", "4a", 0, 0, 0], ["U", "4c", 0.25, 0.25, 0.25], ["S", "8h", 0, 0.0339, 0.2441], ["S", "8i", 0.2365, 0.25, 0.0224]], "relaxed_in": "r²SCAN+rVV10", "starting_structure": "a calculated one from the Alexandria database"}, "values": {"sites": {"Na": {"Vzz_1e21_V_per_m2": 0.079, "asymmetry": 0.83, "Vzz_axis": "along b", "isotope": "23Na", "quadrupole_coupling_size_MHz": 0.198, "highest_NQR_line_MHz": 0.11}, "La": {"Vzz_1e21_V_per_m2": -8.91, "asymmetry": 0.64, "isotope": "139La", "quadrupole_coupling_size_MHz": 44.4, "highest_NQR_line_MHz": 9.1}, "U": {"Vzz_1e21_V_per_m2": null}, "S1": {"Vzz_1e21_V_per_m2": -0.56, "asymmetry": 0.64, "isotope": "33S", "quadrupole_coupling_size_MHz": 0.94, "highest_NQR_line_MHz": 0.501}, "S2": {"Vzz_1e21_V_per_m2": -0.78, "asymmetry": 0.84, "isotope": "33S", "quadrupole_coupling_size_MHz": 1.3, "highest_NQR_line_MHz": 0.725}}}, "ground_state": {"method": "r²SCAN+rVV10", "program": "dft", "energy_above_hull_meV_per_atom": 127, "magnetic_order": "ferromagnetic", "kind_of_order_is_decided_in_this_method": false}, "notes_on_the_results": {"notes": ["In 10²¹ V/m², Vzz comes out as −10.9 (asymmetry 0.28) at U. That isn't given as a value, since the f shell may be partly filled, and this calculation can't be relied on for which of its orbitals are filled.", "Where the asymmetry is near 1, Vzz's sign and axis say little.", "The remaining notes are on the crystal's structure and ground state.", "The magnetic order is undecided, since the lowest states are too close to rank with confidence.", "The gap depends on the order: in r²SCAN+rVV10 and on the same k-points, another state, with opposed spins and no net moment, has a gap of 0.28 eV."]}, "run_times": {"this_property": ["r²SCAN+rVV10 single point with electric field gradients, 2 runs (14 atoms, spin-polarised): 66 s (6×6×6 k-mesh) and 1.9 min (8×8×8 k-mesh) on 16 vCPUs (Intel Xeon)."]}}